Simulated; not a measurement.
{"formula": "C15H17N3O3", "space_group": "P-1", "property": "effective masses", "method": {"name": "r²SCAN+rVV10 without spin–orbit coupling or phonons, as the bare bands' conductivity masses, averaged over each edge's carriers at 300 K", "program": "The DFT code and BoltzTraP2 26.3.1"}, "notes": ["A carrier's mass is the harmonic mean over directions.", "The distance to the next band is the least at one k-point, among the states within 0.1 eV of the edge.", "A density-of-states mass gives the effective density of states at 300 K, and can lie under the conductivity mass where a band isn't parabolic.", "Values are capped at 50 mₑ. A heavier mass is only rough, and the interpolation's noise can make it far too light.", "Coordinates of k are in the reciprocal axes of the conventional cell.", "The remaining notes are on the crystal's structure and ground state.", "In a crystal of molecules, the gap in r²SCAN+rVV10 was typically 35 to 45% narrower than by G₀W₀ in our tests."], "caution": "Some of these results are doubtful; see the notes after them.", "structure": {"cell": {"a": 7.012, "b": 8.226, "c": 13.179, "alpha": 75.44, "beta": 83.93, "gamma": 67.67}, "sites": [["C", "2i", 0.0037, 0.3985, 0.372], ["C", "2i", 0.0067, 0.3374, 0.2725], ["C", "2i", 0.0462, 0.568, 0.1147], ["C", "2i", 0.0325, 0.2824, 0.9681], ["C", "2i", 0.0822, 0.5036, 0.8169], ["C", "2i", 0.1089, 0.7915, 0.9585], ["C", "2i", 0.1976, 0.7952, 0.2893], ["C", "2i", 0.2013, 0.0931, 0.4838], ["C", "2i", 0.2455, 0.205, 0.9815], ["C", "2i", 0.2947, 0.4237, 0.8313], ["C", "2i", 0.3045, 0.8187, 0.4481], ["C", "2i", 0.3756, 0.2756, 0.9137], ["C", "2i", 0.3807, 0.8532, 0.608], ["C", "2i", 0.3992, 0.7356, 0.5449], ["C", "2i", 0.4343, 0.9095, 0.7679], ["H", "2i", 0.036, 0.8658, 0.8829], ["H", "2i", 0.0341, 0.8571, 0.307], ["H", "2i", 0.0794, 0.7528, 0.7121], ["H", "2i", 0.0984, 0.3376, 0.5208], ["H", "2i", 0.1648, 0.2544, 0.2563], ["H", "2i", 0.1504, 0.8851, 0.9895], ["H", "2i", 0.2124, 0.5038, 0.1248], ["H", "2i", 0.2515, 0.6834, 0.9447], ["H", "2i", 0.2222, 0.6852, 0.2518], ["H", "2i", 0.2536, 0.8958, 0.2392], ["H", "2i", 0.2712, 0.9833, 0.7802], ["H", "2i", 0.3096, 0.0907, 0.0467], ["H", "2i", 0.3954, 0.4797, 0.7784], ["H", "2i", 0.4792, 0.5912, 0.5692], ["H", "2i", 0.5062, 1.0064, 0.7308], ["H", "2i", 0.4593, 0.7839, 0.074], ["H", "2i", 0.4927, 0.1726, 0.1579], ["O", "2i", 0.084, 0.4419, 0.6251], ["O", "2i", 0.3131, 0.7125, 0.3845], ["O", "2i", 0.4633, 0.7831, 0.7042], ["N", "2i", 0.1012, 0.2784, 0.4599], ["N", "2i", 0.2048, 0.9966, 0.416], ["N", "2i", 0.284, 0.0305, 0.5792]], "relaxed_in": "r²SCAN+rVV10", "starting_structure": "a measured one from the Crystallography Open Database"}, "values": {"electron_mass_mₑ": 33, "electron_masses_by_direction_mₑ": {"at 7° from the normal to the bc plane": 18, "at 15° from b": 36, "along c": "over 50"}, "electron_density_of_states_mass_mₑ": 11, "effective_density_of_conduction_states_at_300_K_per_cm3": 8.8e+20, "conduction_bottom_at": "zone-boundary point k = (0, 0.5, 0.5)", "distance_to_the_next_conduction_band_eV": 0.32, "hole_mass_mₑ": 42, "hole_masses_by_direction_mₑ": {"at 15° from a": 21, "at 20° from the normal to the ac plane": 44, "normal to the ab plane": "over 50"}, "hole_density_of_states_mass_mₑ": 15, "effective_density_of_valence_states_at_300_K_per_cm3": 1.4e+21, "valence_top_at": "zone-boundary point k = (0, 0, 0.5)", "distance_to_the_next_valence_band_eV": 0.07}, "ground_state": {"method": "r²SCAN+rVV10", "program": "dft", "energy_above_hull_meV_per_atom": 186, "magnetic_order": "none"}, "notes_on_the_results": {"notes": ["Electrons, whose edge lies at the zone-boundary point k = (0, 0.5, 0.5): 18.4 mₑ at 7° from the normal to the bc plane, 35.9 at 15° from b and 100 along c, with a harmonic mean of 32.6. Their density-of-states mass, with all bands and valleys, is 10.7 mₑ. At the edge's own wavevector, the next band lies 0.40 eV higher. Among the states within 0.1 eV of the edge, that vertical distance falls to about 0.32 eV.", "Holes, whose edge lies at the zone-boundary point k = (0, 0, 0.5): 21.0 mₑ at 15° from a, 43.7 at 20° from the normal to the ac plane and 2000 normal to the ab plane, with a harmonic mean of 42.3. Their density-of-states mass, with all bands and valleys, is 14.6 mₑ. At the edge's own wavevector, the next band lies 0.20 eV lower. Among the states within 0.1 eV of the edge, that vertical distance falls to about 0.07 eV.", "HSE06 puts the valence top at Γ, so the holes' masses may differ from these.", "The remaining notes are on the crystal's structure and ground state.", "Its volume ends 7% smaller than in the measured structure from which it began. The calculation leaves out thermal and zero-point expansion."], "on_the_method": {"known_error": "We have no test on crystals of molecules or on bands as narrow as its electrons' and holes', whose masses depend strongly on the functional, and whose real carriers often hop as small polarons."}}, "run_times": {"this_property": ["r²SCAN+rVV10 single point with band energies, 5 runs (76 atoms, 18 k-points): from 15 s (bands at 1 k-point) to 2.3 min (bands at 320 k-points) on 16 vCPUs (Intel Xeon), summing to 5.5 min.", "BoltzTraP2, band interpolation and Boltzmann transport (76 atoms, 6 bands, 46 irreducible k-points): 3 s on 4 vCPUs (AMD EPYC).", "Together these used 89 vCPU-minutes."]}}